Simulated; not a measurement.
{"formula": "Co2RuIr9", "space_group": "P4/mmm", "property": "plasma frequency and Fermi velocity", "method": {"name": "r²SCAN", "program": "The DFT code and BoltzTraP2 26.3.1", "known_error": "In our tests on 28 metals, its plasma frequencies missed the measured ones by 13% in the median and were mostly too high, most of all in the magnets Fe and FeSn, at 1.7 and 2.6 times the measured."}, "notes": ["BoltzTraP2 interpolated the bands from 14178 irreducible k-points. The sums over the Fermi surface are at 300 K, without spin–orbit coupling. The plasma frequency is Drude's, unscreened. All electrons are taken to have one mean free path λ, which isn't calculated. Correlations that make electrons heavier are left out.", "These are the figures of the magnetic order that is given, and can change much with that order.", "The remaining notes are on the crystal's structure and ground state.", "r²SCAN puts the magnetic metals Cr, Fe and Co too low in energy beside many of their compounds, so one that has been made can seem unstable, most of all where that element is among its competing phases.", "r²SCAN can give a metal moments that are too large, or that the real one lacks, and can choose the wrong order."], "structure": {"cell": {"a": 3.798, "c": 11.404}, "sites": [["Co", "2g", 0, 0, 0.3383], ["Ru", "1a", 0, 0, 0], ["Ir", "1c", 0.5, 0.5, 0], ["Ir", "2e", 0, 0.5, 0.5], ["Ir", "2h", 0.5, 0.5, 0.3334], ["Ir", "4i", 0, 0.5, 0.1673]], "relaxed_in": "r²SCAN", "starting_structure": "a calculated one from the Alexandria database"}, "values": {"plasma_frequency_eV": 4.11, "rms_fermi_velocity_1e5_m_per_s": 3.16, "resistivity_times_mean_free_path_1e-16_ohm_m2": 10.4, "lowest_plasma_frequency_eV": 3.53, "highest_plasma_frequency_eV": 4.37, "resistivity_times_mean_free_path_along_best_axis_1e-16_ohm_m2": 9.42, "resistivity_times_mean_free_path_along_worst_axis_1e-16_ohm_m2": 13.1}, "ground_state": {"method": "r²SCAN", "program": "dft", "energy_above_hull_meV_per_atom": 26, "magnetic_order": "antiferromagnetic"}, "notes_on_the_results": {"notes": ["The plasma frequency is 4.37 eV in the ab plane and 3.53 along c, with a root mean square of 4.11. On their own k-mesh, these sums have 0.89 states per eV and atom at the Fermi level.", "The resistivity times λ is 9.42 × 10⁻¹⁶ Ω m² in the ab plane and 13.1 along c, with a harmonic mean of 10.4."]}, "run_times": {"this_property": ["r²SCAN single point with band energies, 105 runs (24 atoms, 400 k-points, spin-polarised): from 82 s (bands at 55 k-points) to 4.2 min (bands at 249 k-points) on 16 vCPUs, summing to 4.7 h.", "BoltzTraP2, band interpolation and Boltzmann transport, 5 runs (24 atoms, 40 bands): from 5 s (55 irreducible k-points) to 42 s (1,936 irreducible k-points) on 4 vCPUs (AMD EPYC), summing to 72 s.", "BoltzTraP2, band interpolation and Boltzmann transport, 2 runs (24 atoms, 40 bands): 2.5 min (5,016 irreducible k-points) and 14 min (14,178 irreducible k-points) on 32 vCPUs.", "Together these used 84 vCPU-hours."]}}